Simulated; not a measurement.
{"formula": "TiNbN2", "space_group": "P4/mmm", "property": "dilute substitutional solute", "of": {"solute": "Mo"}, "method": {"name": "r²SCAN supercell, relaxed in a fixed cell and corrected for its strain", "program": "dft", "known_error": "In pure non-magnetic metals, plain r²SCAN missed 22 measured heats of solution by 0.13 eV on average and up to 0.5, 32 changes of volume by 0.6 Å³ and up to 3.8, with transition metals' the worst, and 18 bindings with a vacancy by 0.07 eV and up to 0.2, and all three heats at saturation were 0.3 to 0.7 eV too high; no compound was checked."}, "notes": ["One atom of Mo took the place of one of Nb or Ti or N in a supercell of 72 atoms that repeats every 9.7 Å, and the atoms were relaxed in the fixed cell. Each of four unlike sites was calculated.", "No site between the atoms was calculated. Each relaxation kept its starting symmetry, so a lower form with less would have been missed. Zero-point motion and the entropy of vibrations are left out.", "An element's sites are numbered in the order in which the structure lists them."], "caution": "The crystal's structure or ground state is in some doubt; see the notes after the results.", "structure": {"cell": {"a": 3.066, "c": 4.324}, "sites": [["Ti", "1a", 0, 0, 0], ["Nb", "1d", 0.5, 0.5, 0.5], ["N", "1b", 0, 0, 0.5], ["N", "1c", 0.5, 0.5, 0]], "relaxed_in": "r²SCAN", "starting_structure": "an ordered model of a disordered alloy, made by putting other elements into a structure from the Materials Project or the Crystallography Open Database and relaxing it with the learned potential PET-OMat"}, "values": {"replaces": "Nb", "heat_of_solution_from_its_element_eV": -0.04, "chemical_potential_of_the_replaced_atom_for_that_heat_from_its_element_eV": -1.65, "heat_of_solution_at_saturation_eV": 0.02, "change_of_volume_Å3_per_solute_atom": -1.2}, "ground_state": {"method": "r²SCAN", "program": "dft", "energy_above_hull_meV_per_atom": 119, "magnetic_order": "none"}, "notes_on_the_results": {"notes": ["Its heat of solution on Nb is −0.04 eV, counted from bcc Mo (space group Im-3m), so dissolving it gives off heat. That is for the growth of the host that favours the solute most, with a chemical potential, counted from the element at 0 K, of −1.65 eV for Nb, in equilibrium with N₂ gas at 1000 K and 1 bar and solid TiN from the Materials Project. It would be 0.25 eV on Ti, 7.89 eV on N2 and 8.47 eV on N1, in the growth that favours each. So those differences aren't site preferences. In a growth in which the host is poorest in Nb, the Mo prefers the site of Nb to that of Ti by 0.29 eV. In a growth in which the host is poorest in Ti, the Mo prefers the site of Nb to that of Ti by 0.29 eV. In a growth in which the host is poorest in N, the Mo prefers the site of Nb to that of Ti by 0.29 eV. At saturation the heat on Nb is 0.02 eV, with chemical potentials, counted from the elements at 0 K, of −0.02 eV for Mo and −1.60 eV for Nb, in equilibrium with solid TiN from the Materials Project, solid Mo₅N₆ (structure by analogy) and solid NbMoN (structure by analogy). That heat depends on how stable solid Mo₅N₆ and solid NbMoN really are, for which only a predicted structure was used. With little or no cost even then, it may dissolve far beyond the dilute limit, or form a compound that isn't listed. The host lies 119 meV per atom above its competing phases, which set the chemical potentials. Its own atoms' are on average that much higher, and one element's may be several times that, which would shift the heats.", "Relaxing moves the nearest atoms: 6 N by 0.04 Å outwards on average. By the cell's stress and the host's bulk modulus, each atom of Mo would shrink the crystal by 1.2 Å³, or 12% of a mean atom's volume. The Mo has next to no moment.", "The remaining notes are on the crystal's structure and ground state.", "Another structure of this formula, one from the Materials Project in space group R-3m, lies 20 meV per atom below the crystal."]}, "run_times": {"this_property": ["Choice of a supercell: 6 s on 16 vCPUs (Intel Xeon).", "r²SCAN single point (4 atoms, 3,888 k-points): 26 s on 4 vCPUs (AMD EPYC 9R45).", "r²SCAN single point, 14 runs: from 14 s (4 atoms, 3,888 k-points) to 3.8 min (72 atoms, 6×6×6 k-mesh) on 16 vCPUs (AMD EPYC), summing to 28 min.", "r²SCAN relaxation in a fixed cell, 8 runs (72 atoms, 3×3×3 k-mesh): from 49 s to 2.2 min (both of those: 6 steps) on 16 vCPUs (AMD EPYC), summing to 13 min.", "Together these used 11 vCPU-hours.", "Its runs, timed or not, include those on the perfect crystal, but not any shared ones behind its elements' energies and its competing phases."]}}